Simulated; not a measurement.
{"formula": "Zr2Sn", "space_group": "P6_3/mmc", "property": "relaxed structure and formation energy", "method": {"name": "r²SCAN", "program": "dft", "known_error": "On alloys and other crystals with few anions or none in our tests, it missed measured formation enthalpies by 0.05 eV per atom and volumes by 1.5% on average. Its competing phases and elements may have used any of our builds. Put on one zero, their energies agreed within 0.13 meV per atom in nine of ten, but about one magnetic run in fifty ended in another state."}, "notes": ["A learned potential took the relaxation's first steps, and DFT finished it. No distortion of lower symmetry was looked for, except any that an order of spins or orbitals brings, so the crystal may be unstable against one.", "The values with spin–orbit coupling rest on a further run, with no atom moved. All the others leave it out.", "The hull is built from a list of measured and predicted phases of these elements, in the same method. Most of those were relaxed by a learned potential and then loosely by DFT, which in a few left the potential's cell as it was.", "In our tests the cohesive energies of 22 transition metals missed by 0.4 eV per atom on average, and a compound carries its elements' errors in proportion.", "The states at the Fermi level are averaged over about 0.1 eV.", "A label such as Zr1 counts that element's sites, in the structure's order.", "The formation energy is relative to ω-Zr (lower in r²SCAN than its usual form) and grey Sn.", "r²SCAN puts grey tin, the reference for Sn, about 0.1 eV per atom too far below white tin, the metal (against the real difference in Mehl et al., arXiv:2010.07168). So a metal's formation energy can be about 0.1 eV too high for each Sn atom, as our fit to measured intermetallics also finds, with a wide scatter. That changes its energy above the hull only where elemental Sn is a competing phase."], "values": {"formation_energy_eV_per_atom": -0.533, "energy_above_hull_meV_per_atom": 30, "cohesive_energy_eV_per_atom": 5.41, "band_gap_eV": 0.0, "states_at_fermi_level_per_eV_per_atom": 0.24, "unenhanced_sommerfeld_coefficient_mJ_per_K2_per_mol_of_atoms": 0.57, "density_g_per_cm3": 7.54, "volume_Å3_per_atom": 22.09, "magnetic_order": "none", "formation_energy_with_spin_orbit_eV_per_atom": -0.534, "band_gap_with_spin_orbit_eV": 0.0, "states_at_fermi_level_with_spin_orbit_per_eV_per_atom": 0.24, "dimensions_of_bonding": 3, "is_polar": false, "nearest_neighbours_Å": {"Zr–Sn": 2.92, "Zr–Zr": 2.99}, "neighbours": {"Zr1": "8 Zr (2 at 2.99 and 6 at 3.28 Å) and 6 Sn at 3.28 Å", "Zr2": "5 Sn (3 at 2.92 and 2 at 2.99 Å) and 6 Zr at 3.28 Å", "Sn": "11 Zr (3 at 2.92, 2 at 2.99 and 6 at 3.28 Å)"}, "lowest_mixture_of_other_formulas": [{"formula": "Zr5Sn3", "space_group": "P6_3/mcm", "share_of_atoms": 0.889, "formation_energy_eV_per_atom": -0.633, "structure_is_from": "the Materials Project"}, {"formula": "Zr", "share_of_atoms": 0.111}], "energy_above_that_mixture_meV_per_atom": 30}, "structure": {"cell": {"a": 5.061, "c": 5.977}, "sites": [["Zr", "2a", 0, 0, 0], ["Zr", "2c", "1/3", "2/3", 0.25], ["Sn", "2d", "1/3", "2/3", 0.75]], "relaxed_in": "r²SCAN", "before_relaxation": {"source": "a calculated one from the Open Quantum Materials Database", "space_group": "P6_3/mmc", "cell": {"a": 5.071, "c": 5.98}, "sites": [["Zr", "2a", 0, 0, 0], ["Zr", "2c", "1/3", "2/3", 0.25], ["Sn", "2d", "1/3", "2/3", 0.75]]}}, "notes_on_the_results": {"notes": ["Learned potentials relaxed some other structures of this formula and put them higher, and DFT didn't calculate them, so one may still be lower. The nearest are in space groups Pnma, I4/mcm and I4/mmm, and are estimated to lie about 5, 35 and 75 meV per atom higher.", "The relaxed crystal is itself among the listed phases, one built by analogy with a form of Ti₂Sn.", "No lower state came from starting with parallel or opposed spins. The first, coarse run had moments, which died in the relaxation.", "It has no gap, as the valence and conduction bands overlap, by at least 0.23 eV.", "With spin–orbit coupling it has no gap, as the valence and conduction bands overlap by at least 0.23 eV. Without it there is none, as they overlap by at least 0.23 eV. The two overlaps come from different k-points, so a change in them needn't all be the coupling's."]}, "run_times": {"relaxation_and_ground_state": ["The learned potential PET-MAD, first guess at the structure, which DFT may not use (6 atoms): 10 s on 4 vCPUs (AMD EPYC).", "r²SCAN single point, 12 runs: from 8 s (6 atoms, 294 k-points, light settings) to 58 s (12 atoms, 144 k-points, spin-polarised, light settings) on 4 vCPUs (Intel Xeon), summing to 4.4 min.", "r²SCAN relaxation, 2 runs (6 atoms, 448 k-points, spin-polarised, 4 steps): 11 to 14 s each on 16 vCPUs (Intel Xeon).", "r²SCAN single point with band energies, 2 runs (6 atoms, 448 k-points): 12 s (bands at 39 k-points) and 14 s (bands at 150 k-points) on 4 vCPUs (Intel Xeon).", "r²SCAN single point with band energies (6 atoms, 448 k-points, bands at 416 k-points): 9 s on 16 vCPUs (Intel Xeon).", "r²SCAN single point with density of states (6 atoms, 180 k-points, 1,440-point k-mesh for the density of states): 13 s on 4 vCPUs (Intel Xeon).", "r²SCAN+SOC single point with density of states (6 atoms, 180 k-points, 1,440-point k-mesh for the density of states): 7 s on 16 vCPUs (AMD EPYC).", "r²SCAN+SOC single point with band energies (6 atoms, 180 k-points, bands at 11 k-points): 30 s on 4 vCPUs (Intel Xeon).", "Together these used 34 vCPU-minutes."]}}